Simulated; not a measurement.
{"formula": "Sc2Pt2Zn", "space_group": "Immm", "property": "electric field gradients and quadrupole couplings", "method": {"name": "r²SCAN", "program": "dft", "known_error": "These runs use's own PAW data, which differ from the ground state's."}, "notes": ["The gradients are for atoms at rest. Vzz is the tensor's principal value of largest size. A coupling is the size of eQVzz/h, for the isotope's tabulated quadrupole moment Q (Stone, IAEA, INDC(NDS)-0833, 2021).", "Spin–orbit coupling is left out, which can move the gradients at and beside Pt. In our tests it moved some heavy elements' by next to nothing, and Bi's in Bi₂Se₃ by over half.", "We haven't compared a gradient at Pt with measurement, so the known error doesn't cover it."], "caution": "Some of these results are doubtful; see the notes after them.", "structure": {"cell": {"a": 4.233, "b": 5.548, "c": 7.665}, "sites": [["Sc", "4i", 0, 0, 0.3019], ["Pt", "4g", 0, 0.2626, 0], ["Zn", "2b", 0, 0.5, 0.5]], "relaxed_in": "r²SCAN", "starting_structure": "a calculated one from the Alexandria database"}, "values": {"sites": {"Sc": {"Vzz_1e21_V_per_m2": -2.04, "asymmetry": 0.17, "isotope": "45Sc", "quadrupole_coupling_size_MHz": 10.9, "highest_NQR_line_MHz": 2.32}, "Pt": {"Vzz_1e21_V_per_m2": 34.4, "asymmetry": 0.5, "Vzz_axis": "along c"}, "Zn": {"Vzz_1e21_V_per_m2": 11.2, "asymmetry": 0.6, "isotope": "67Zn", "quadrupole_coupling_size_MHz": 33.0, "highest_NQR_line_MHz": 9.32}}}, "ground_state": {"method": "r²SCAN", "program": "dft", "energy_above_hull_meV_per_atom": 46, "magnetic_order": "none"}, "notes_on_the_results": {"notes": ["By Löwdin's projections in the DFT code, Pt's d orbitals hold 9.08 electrons, and dxy + dx²−y² − (dxz + dyz)/2 − dz² is −0.03, with z along the axis of Vzz. These counts move charge from anions to cations, so they compare only between sites with like neighbours, and to about 0.03 electron. A positive imbalance makes Vzz more positive, but uneven p orbitals, which aren't counted, often outweigh it.", "The gradient at Pt is what is left of large parts that cancel.", "At Sc and Zn, a coarser mesh of k-points may change the gradient by up to a quarter, or by 0.04 × 10²¹ V/m² where it is small."]}, "run_times": {"this_property": ["r²SCAN single point with electric field gradients (5 atoms, 4,800 k-points): 50 s on 4 vCPUs (Intel Xeon).", "r²SCAN single point with electric field gradients on a coarser k-mesh as a check (5 atoms, 2,025 k-points): 46 s on 4 vCPUs (Intel Xeon).", "r²SCAN single point (5 atoms, 1,152 k-points): 16 s on 4 vCPUs (AMD EPYC).", "Together these used 7.5 vCPU-minutes."]}}